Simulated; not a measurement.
{"formula": "Mg2RhAl6", "space_group": "P-3m1", "property": "electric field gradients and quadrupole couplings", "method": {"name": "r²SCAN", "program": "dft", "known_error": "In our tests on 74 crystals, 83 quadrupole couplings of various elements lay typically 10% from the measured ones, and within 25% four times in five, though small ones can be far off."}, "notes": ["The gradients are for atoms at rest. Vzz is the tensor's principal value of largest size. A coupling is the size of eQVzz/h, for the isotope's tabulated quadrupole moment Q (Stone, IAEA, INDC(NDS)-0833, 2021)."], "caution": "Some of these results are doubtful; see the notes after them.", "values": {"sites": {"Mg": {"Vzz_1e21_V_per_m2": 0.99, "asymmetry": 0.0, "isotope": "25Mg", "quadrupole_coupling_size_MHz": 4.74, "highest_NQR_line_MHz": 1.42}, "Rh": {"Vzz_1e21_V_per_m2": -4.15, "asymmetry": 0.0}, "Al": {"Vzz_1e21_V_per_m2": 1.56, "asymmetry": 0.69, "Vzz_axis": "at right angles to c", "isotope": "27Al", "quadrupole_coupling_size_MHz": 5.53, "highest_NQR_line_MHz": 1.54}}}, "structure": {"cell": {"a": 5.379, "c": 6.275}, "sites": [["Mg", "2d", "1/3", "2/3", 0.0807], ["Rh", "1a", 0, 0, 0], ["Al", "6i", 0.1669, 0.8331, 0.6758]], "relaxed_in": "r²SCAN", "starting_structure": "a calculated one from the Alexandria database"}, "ground_state": {"method": "r²SCAN", "program": "dft", "energy_above_hull_meV_per_atom": 80, "magnetic_order": "none"}, "notes_on_the_results": {"notes": ["By Löwdin's projections, Al's p orbital along the axis of Vzz holds 0.80 electrons, and the two across it 0.82 each on average. These counts move charge from anions to cations, so they compare only between sites with like neighbours, and to about 0.03 electron. In our tests an imbalance of under 0.2 electron followed the gradient poorly.", "At Mg and Rh, a coarser mesh of k-points may change the gradient by up to a quarter, or by 0.04 × 10²¹ V/m² where it is small."]}, "run_times": {"this_property": ["r²SCAN single point with electric field gradients, 2 runs (9 atoms): 6 s (1,152 k-points) and 9 s (2,925 k-points) on 16 vCPUs (AMD EPYC).", "r²SCAN single point (9 atoms, 648 k-points): 13 s on 4 vCPUs (AMD EPYC).", "Together these used 4.9 vCPU-minutes."]}}